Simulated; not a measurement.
{"material": "amorphous AlHoO₃ on monolayer MoSe₂", "family": "amorphous insulators on monolayer channels", "design": {"channel": "MoSe2", "host": "Al", "guest": "Ho", "share": 0.5, "nitrogen": 0}, "what": "one cell of amorphous AlHoO₃", "formula": "Al22Ho22O66", "method": "Quenched from the melt with the learned potential PET-MAD, which also gave the vibrations, and relaxed with its cell in r²SCAN (our DFT code). The gap with vibrations is from one snapshot, so its difference from the gap at rest is noisy. A gap is at Γ. It passes over one filled level for every 20 anions, and up to as many empty ones that are spread over fewer than ten atoms. The optical permittivity is from r²SCAN in VASP.", "check_against_measurements": {"summary": "This method failed its check, against 20 barriers for holes by photoemission on MoS₂ and WS₂ of one or more layers. A change of insulator was 1.31 eV off (root mean square), where 0.5 was allowed and predicting no change gives 1.28. The values were 1.0 eV off, and the worst, one each of TiO₂ and ZnO, 2.5 eV. Three changes of channel on silica were 0.95 eV off, against 0.57. Six conduction edges by internal photoemission were from 0.4 eV too low to 1.4 eV too high. These figures are from before hydrogen was tethered to the anions in the melt. The channel's gap, which the barrier for electrons subtracts, is unchecked, as are the density, the permittivity and the bonds.", "properties": {}}, "known_limit": "Where our DFT code holds a lanthanide's 4f shell in the core, it uses pslibrary's PAW files with an added f projector. That projector was set by agreement with VASP, so a repeat in VASP isn't wholly independent.", "caveats": ["The learned potential treated Ho as Y. DFT has Ho with its 4f shell in the core, so the edges leave out any 4f levels.", "By our own rule, a cell is partly crystallised if its cations' strongest Bragg peak is over half a perfect crystal's. Glassy ones have 0.15 to 0.4 of it, and some lie between.", "The hybrid's gaps of these glasses can miss those of real films by about 2 eV either way. Silica's is 9.9 eV against a measured 8.9 (Afanas'ev and Stesmans, 2000)."], "quench_ps": 13.8, "partly_crystallised": false, "density_g_cm3": 6.021, "optical_permittivity_zz": 3.193, "gap_ev": {"r2scan": 4.301, "hse06": 5.325, "dielectric_dependent_pbe0": 6.659, "dielectric_dependent_pbe0_with_vibrations": 6.47}, "cations": {"Al": {"anions_around": 4.227, "median_bond_angstrom": 1.78}, "Ho": {"anions_around": 6.5, "median_bond_angstrom": 2.292}}, "largest_force_left_ev_angstrom": 0.037, "structure_from_learned_potential": {"lattice_angstrom": [[11.424, 0.0, 0.0], [0.0, 11.424, 0.0], [0.0, 0.0, 11.424]], "sites_fractional": [["Ho", 0.4676, 0.9397, 0.7093], ["O", 0.5798, 0.6187, 0.5062], ["O", 0.3203, 0.2092, 0.6333], ["Ho", 0.4788, 0.9841, 0.3279], ["Al", 0.8087, 0.5551, 0.6692], ["Ho", 0.4327, 0.6034, 0.6267], ["O", 0.9401, 0.2526, 0.8716], ["Al", 0.0188, 0.5636, 0.8165], ["Al", 0.1776, 0.7277, 0.1943], ["O", 0.8348, 0.43, 0.1561], ["Al", 0.8393, 0.4568, 0.3097], ["O", 0.4271, 0.2047, 0.0274], ["Ho", 0.0648, 0.4765, 0.1294], ["Al", 0.1969, 0.9952, 0.7714], ["Al", 0.451, 0.7587, 0.1942], ["Al", 0.9454, 0.3404, 0.7453], ["O", 0.1638, 0.8548, 0.8126], ["Ho", 0.2828, 0.7318, 0.9002], ["Al", 0.2318, 0.9592, 0.2669], ["O", 0.6236, 0.0746, 0.0479], ["O", 0.0674, 0.4283, 0.7242], ["O", 0.738, 0.6861, 0.7222], ["O", 0.6924, 0.5014, 0.3387], ["Ho", 0.0423, 0.2203, 0.3532], ["O", 0.1642, 0.616, 0.8056], ["O", 0.9489, 0.7113, 0.8731], ["Al", 0.2666, 0.8393, 0.5348], ["O", 0.5927, 0.6708, 0.1759], ["O", 0.8552, 0.8791, 0.726], ["O", 0.0616, 0.7742, 0.2872], ["O", 0.2123, 0.5795, 0.216], ["O", 0.7788, 0.4648, 0.5459], ["O", 0.4898, 0.7976, 0.3409], ["Ho", 0.6384, 0.4906, 0.1444], ["Ho", 0.4408, 0.0091, 0.0083], ["Ho", 0.7371, 0.9307, 0.1186], ["O", 0.3286, 0.2849, 0.2837], ["O", 0.3879, 0.6647, 0.0732], ["O", 0.2638, 0.9716, 0.6323], ["O", 0.5207, 0.8719, 0.1127], ["Al", 0.8153, 0.3143, 0.5214], ["O", 0.0849, 0.2985, 0.1855], ["O", 0.0664, 0.0772, 0.7666], ["O", 0.0869, 0.0125, 0.2517], ["Ho", 0.5642, 0.7162, 0.9711], ["Ho", 0.8319, 0.3912, 0.9694], ["O", 0.2786, 0.9428, 0.4163], ["O", 0.4371, 0.5929, 0.8267], ["Ho", 0.0399, 0.7896, 0.6858], ["O", 0.804, 0.7944, 0.4891], ["Al", 0.8114, 0.7758, 0.8371], ["O", 0.4445, 0.8477, 0.8798], ["O", 0.021, 0.9273, 0.5575], ["Al", 0.4699, 0.3382, 0.2842], ["O", 0.4077, 0.3407, 0.8105], ["O", 0.6931, 0.2268, 0.5049], ["Ho", 0.1031, 0.5394, 0.5438], ["O", 0.3903, 0.7853, 0.6067], ["O", 0.0046, 0.4785, 0.9454], ["O", 0.4971, 0.3753, 0.4336], ["O", 0.8267, 0.4434, 0.7775], ["O", 0.1085, 0.3867, 0.4386], ["O", 0.6677, 0.5524, 0.9615], ["Al", 0.7444, 0.8186, 0.6249], ["O", 0.1889, 0.1601, 0.4498], ["O", 0.6636, 0.99, 0.3011], ["O", 0.1601, 0.7291, 0.545], ["O", 0.9439, 0.5634, 0.3336], ["O", 0.63, 0.9111, 0.6346], ["Al", 0.9351, 0.6918, 0.2506], ["Ho", 0.9409, 0.9086, 0.3841], ["Al", 0.3561, 0.1945, 0.7961], ["Ho", 0.2524, 0.2283, 0.109], ["O", 0.9555, 0.6103, 0.6671], ["O", 0.9573, 0.6486, 0.1084], ["Al", 0.9997, 0.763, 0.0147], ["Ho", 0.2435, 0.4324, 0.8316], ["O", 0.8205, 0.7932, 0.258], ["Al", 0.3316, 0.529, 0.1285], ["O", 0.4543, 0.4595, 0.1882], ["Al", 0.0729, 0.173, 0.8903], ["O", 0.8661, 0.0789, 0.1837], ["O", 0.7234, 0.8189, 0.9502], ["O", 0.5725, 0.4302, 0.6438], ["Al", 0.5755, 0.2182, 0.0657], ["Ho", 0.5631, 0.4384, 0.8365], ["O", 0.2943, 0.8213, 0.2198], ["Al", 0.9993, 0.0285, 0.1203], ["O", 0.8662, 0.32, 0.3747], ["O", 0.8969, 0.0893, 0.4382], ["Ho", 0.9193, 0.0585, 0.6344], ["O", 0.1508, 0.7523, 0.0421], ["O", 0.0911, 0.1075, 0.0264], ["O", 0.4479, 0.0885, 0.4871], ["O", 0.502, 0.1284, 0.7569], ["Ho", 0.7462, 0.1545, 0.3205], ["O", 0.9429, 0.9006, 0.052], ["O", 0.3335, 0.0466, 0.1879], ["O", 0.2057, 0.2499, 0.8726], ["Al", 0.2941, 0.082, 0.5252], ["Ho", 0.662, 0.721, 0.3633], ["Al", 0.6191, 0.4716, 0.4881], ["O", 0.283, 0.491, 0.59], ["O", 0.5921, 0.2633, 0.2195], ["O", 0.2503, 0.4396, 0.0331], ["Ho", 0.2828, 0.3307, 0.4723], ["O", 0.9119, 0.2575, 0.6235], ["O", 0.3131, 0.0514, 0.8513], ["O", 0.6468, 0.3292, 0.9883], ["Ho", 0.527, 0.2309, 0.5999]]}, "structure_after_r2scan": {"lattice_angstrom": [[11.313, 0.067, -0.011], [0.067, 11.62, 0.038], [-0.011, 0.038, 11.074]], "sites_fractional": [["Ho", 0.4688, 0.9441, 0.6987], ["O", 0.5813, 0.6171, 0.5116], ["O", 0.32, 0.2239, 0.6089], ["Ho", 0.4822, 0.9754, 0.3419], ["Al", 0.8055, 0.5567, 0.6647], ["Ho", 0.4212, 0.6113, 0.6165], ["O", 0.9442, 0.2613, 0.8772], ["Al", 0.02, 0.5636, 0.8112], ["Al", 0.1796, 0.7248, 0.1983], ["O", 0.8401, 0.4383, 0.1588], ["Al", 0.8403, 0.4579, 0.3185], ["O", 0.4262, 0.2005, 0.0123], ["Ho", 0.0756, 0.476, 0.1215], ["Al", 0.1958, 0.9975, 0.7803], ["Al", 0.4528, 0.7578, 0.1984], ["Al", 0.9449, 0.3425, 0.7429], ["O", 0.162, 0.8557, 0.8083], ["Ho", 0.2843, 0.7293, 0.8916], ["Al", 0.2342, 0.9547, 0.2672], ["O", 0.6241, 0.0736, 0.048], ["O", 0.0672, 0.4282, 0.7176], ["O", 0.739, 0.6881, 0.723], ["O", 0.6902, 0.5041, 0.338], ["Ho", 0.0352, 0.2228, 0.3509], ["O", 0.1641, 0.617, 0.7948], ["O", 0.9512, 0.7108, 0.8724], ["Al", 0.2571, 0.8484, 0.5419], ["O", 0.5924, 0.6666, 0.1777], ["O", 0.8536, 0.8809, 0.7262], ["O", 0.0637, 0.7718, 0.2955], ["O", 0.2191, 0.5785, 0.2198], ["O", 0.7776, 0.461, 0.5427], ["O", 0.4948, 0.7933, 0.3493], ["Ho", 0.6408, 0.4909, 0.1433], ["Ho", 0.448, 0.9988, 0.008], ["Ho", 0.7375, 0.9287, 0.1223], ["O", 0.3324, 0.2823, 0.2728], ["O", 0.3914, 0.6703, 0.0698], ["O", 0.2648, 0.9834, 0.6377], ["O", 0.5284, 0.8677, 0.1172], ["Al", 0.805, 0.3098, 0.5249], ["O", 0.0894, 0.2989, 0.1802], ["O", 0.0687, 0.0861, 0.7689], ["O", 0.0871, 0.0028, 0.2509], ["Ho", 0.567, 0.7177, 0.9718], ["Ho", 0.8322, 0.3957, 0.9696], ["O", 0.2811, 0.9454, 0.4192], ["O", 0.43, 0.5896, 0.8172], ["Ho", 0.0375, 0.7859, 0.6833], ["O", 0.8156, 0.7878, 0.4883], ["Al", 0.8127, 0.7764, 0.8393], ["O", 0.4463, 0.8479, 0.8764], ["O", 0.028, 0.929, 0.5575], ["Al", 0.4711, 0.3391, 0.2767], ["O", 0.4155, 0.3349, 0.8052], ["O", 0.6803, 0.2274, 0.5082], ["Ho", 0.0953, 0.5433, 0.5308], ["O", 0.381, 0.7898, 0.6163], ["O", 1.0, 0.4834, 0.9432], ["O", 0.4908, 0.3826, 0.4277], ["O", 0.8245, 0.4447, 0.7745], ["O", 0.0965, 0.3849, 0.4337], ["O", 0.6694, 0.5546, 0.9596], ["Al", 0.7463, 0.8174, 0.6217], ["O", 0.191, 0.1601, 0.4309], ["O", 0.6651, 0.9871, 0.307], ["O", 0.1607, 0.7298, 0.5436], ["O", 0.9398, 0.5669, 0.3528], ["O", 0.627, 0.9041, 0.6182], ["Al", 0.9378, 0.6898, 0.2598], ["Ho", 0.9401, 0.9115, 0.3816], ["Al", 0.3693, 0.1954, 0.8539], ["Ho", 0.2486, 0.2084, 0.1136], ["O", 0.9533, 0.6093, 0.6612], ["O", 0.9721, 0.6469, 0.1156], ["Al", 0.0043, 0.7612, 0.0162], ["Ho", 0.249, 0.4337, 0.8108], ["O", 0.8208, 0.7905, 0.2542], ["Al", 0.3348, 0.5355, 0.1188], ["O", 0.4557, 0.4562, 0.1737], ["Al", 0.0765, 0.1806, 0.8942], ["O", 0.865, 0.0705, 0.1884], ["O", 0.7227, 0.8197, 0.9533], ["O", 0.5718, 0.4275, 0.6437], ["Al", 0.5778, 0.2164, 0.0585], ["Ho", 0.5618, 0.4462, 0.834], ["O", 0.2972, 0.8175, 0.2246], ["Al", 0.9974, 0.0215, 0.1186], ["O", 0.8575, 0.3158, 0.3736], ["O", 0.8939, 0.0879, 0.4419], ["Ho", 0.9223, 0.0567, 0.6382], ["O", 0.1571, 0.7545, 0.0409], ["O", 0.0875, 0.1059, 0.0294], ["O", 0.4543, 0.0731, 0.5066], ["O", 0.4939, 0.1203, 0.7756], ["Ho", 0.7404, 0.1505, 0.3256], ["O", 0.943, 0.8965, 0.0491], ["O", 0.3378, 0.0403, 0.1866], ["O", 0.2117, 0.2579, 0.8918], ["Al", 0.2946, 0.0904, 0.5237], ["Ho", 0.6665, 0.7137, 0.364], ["Al", 0.6139, 0.4698, 0.4882], ["O", 0.2772, 0.4923, 0.5827], ["O", 0.5931, 0.2611, 0.2153], ["O", 0.2484, 0.4672, 0.0119], ["Ho", 0.277, 0.3362, 0.4592], ["O", 0.9059, 0.2521, 0.627], ["O", 0.3008, 0.0532, 0.8775], ["O", 0.6463, 0.3302, 0.983], ["Ho", 0.5117, 0.236, 0.6188]]}, "run_times": ["r²SCAN and HSE06 on the channel in our DFT code, 2 runs (3 to 12 atoms): 10 to 58 s each on 16 vCPUs (AMD EPYC).", "melt, quench and vibrations of the glass with PET-MAD, 6 runs (110 atoms): 1,949 to 2,790 s each on 4 vCPUs (AMD EPYC).", "r²SCAN relaxation of the glass in our DFT code, 6 runs (110 atoms): 90 to 721 s each on 16 vCPUs (AMD EPYC, Intel Xeon).", "levels of the glass in our DFT code, once with HSE06 and twice with dielectric-dependent PBE0, 6 runs (110 atoms): 188 to 344 s each on 16 vCPUs (AMD EPYC).", "melt and quench of the film with PET-MAD, 16 runs (142 atoms): 1,710 to 2,737 s each on 4 vCPUs (AMD EPYC).", "relaxation of the sheet on the film with PET-MAD and D3, 16 runs (178 atoms): 414 to 959 s each on 4 vCPUs (AMD EPYC).", "r²SCAN+rVV10 relaxation of the stack in our DFT code, 16 runs (178 atoms): 90 to 227 s each on 16 vCPUs (AMD EPYC, Intel Xeon)."]}